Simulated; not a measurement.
{"formula": "AgGaSe2", "space_group": "I-42d", "property": "relaxed structure and ground state", "method": {"name": "PBE+D3", "program": "dft", "in_general": "The crystal is relaxed with density functional theory in a plane-wave PAW code, using PBE+D3, with spin. That is PBE, a GGA functional, with the D3(BJ) correction for dispersion forces. DFT starts from a learned potential's guess (PET-MAD or PET-OMat) where that lies near the starting structure, and from the starting structure too where the guess goes far. A few collinear magnetic orders are tried wherever a moment survives, and the relaxation keeps the starting symmetry unless such an order lowers it. All this is at 0 K, for perfectly ordered crystals, without zero-point energy, spin–orbit coupling or a Hubbard U."}, "structure": {"cell": {"a": 5.98, "c": 11.033}, "sites": [["Ag", "4a", 0, 0, 0], ["Ga", "4b", 0, 0, 0.5], ["Se", "8d", 0.2776, 0.25, 0.125]], "relaxed_in": "PBE+D3", "starting_structure": "a measured one from the Crystallography Open Database", "before_relaxation": {"space_group": "I-42d", "cell": {"a": 5.973, "c": 10.88}, "sites": [["Ag", "4a", 0, 0, 0], ["Ga", "4b", 0, 0, 0.5], ["Se", "8d", 0.27, 0.25, 0.125]]}}, "values": {"volume_Å3_per_atom": 24.66, "density_g_per_cm3": 5.65, "formation_energy_eV_per_atom": -0.398, "band_gap_eV": 0.32, "least_direct_gap_eV": 0.32, "magnetic_order": "none"}, "measured": ["Measured at an unlisted temperature: a = 5.973 Å and c = 10.880 Å (Hahn et al., Zeitschrift für anorganische und allgemeine Chemie, 1953; COD 1509351). The relaxed volume is 1.6% larger. In the measured cell, the relaxed fractional coordinates put every atom within 0.05 Å of its measured place."], "notes_on_the_results": {"notes": ["Relaxed AgGaSe₂: space group I-42d, 8 atoms in the primitive cell, 24.66 Å³ per atom, 5.65 g/cm³", "Neighbours: Ag has 4 Se at 2.63 Å [AgSe₄ tetrahedron, angles 106 to 117°]. Ga has 4 Se at 2.43 Å [GaSe₄ tetrahedron]. Se has 2 Ga at 2.43 Å and 2 Ag at 2.63 Å.", "Formation energy: −0.398 eV per atom, from fcc Ag (space group Fm-3m), α-Ga (space group Cmce) and trigonal Se (space group P3_121).", "Magnetism: no moments survive from a start with parallel spins.", "Band gap (PBE+D3): 0.32 eV, direct, at Γ."]}, "run_times": {"this_calculation": ["PBE+D3 single point, 5 runs (8 atoms): from 3 s (75 k-points, light settings) to 29 s (75 k-points, spin-polarised) on 4 vCPUs (Intel Xeon), summing to 75 s.", "PBE+D3 relaxation (8 atoms, 5×5×5 k-mesh, 5 steps): 34 s on 4 vCPUs (Intel Xeon).", "PBE+D3 single point with band energies, 3 runs (8 atoms, 147 k-points): from 6 s to 18 s (both of those: bands at 3 k-points) on 4 vCPUs (Intel Xeon), summing to 42 s.", "s-dftd3, D3 dispersion energies at several volumes (8 atoms): 2 s on 4 vCPUs (AMD EPYC).", "Together these used 10 vCPU-minutes."]}}